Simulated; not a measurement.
{"series": "Core levels of the products of the adsorption of Cl2 on H-ended Si", "what_changes": "the face", "about": "These values are gathered from the members' own records, and the series may have further members that aren't given here. A pair of members is compared in the methods that have both. The methods disagree on it if two put it in opposite orders, each by more than any stated margin, and it's otherwise too close to tell if one is within that margin. Signs are counted likewise. A percentage is null where the mean size is within the margin. Agreement between methods doesn't show that they're right.", "quantities": [{"quantity": "Cl 2p3/2 binding energy from the clean face's vacuum level, in eV", "methods_and_checks": ["Plane-wave PAW DFT in VASP 6.6.1, as the difference of total energies with and without a core hole, corrected on a surface for the hole's periodic images. Each functional takes the same structure, which r²SCAN+rVV10 in our DFT code relaxed, mostly from a learned potential's proposal. Each element's binding energies are tied to one measured line, so the functionals' agreement on their size shows little, and it's their changes between members that test them. The runs have a frozen core, and on our test molecules r²SCAN's 2p shifts of Al, Si, P and S were on average 6 to 7% larger than all-electron PySCF's, by up to 0.6 eV, and some metals' were off by as large a share or more. A small shift whose initial- and final-state parts nearly cancel can be off by a larger one. A member with unlike atoms of an element gives the sort that its note names. Unless the quantity names an element, that atom can be of another element from one member to the next, as the one that binds comes first. Outside metals each face has its own zero, its vacuum level, so a change of binding energy between faces includes that of their potentials, and spectra wouldn't show it as it stands. Members can differ in their site and coverage, and their own records have the known errors."], "members": [{"member": "Si(100)-(2×1), with one H on each dimer atom", "note": "2p3/2 of Cl, bonded to Si of the surface", "r²SCAN": 203.91, "HSE06": 203.86, "PBEsol": 203.86}, {"member": "Si(110), with one H on each top Si atom", "note": "2p3/2 of Cl, bonded to Si of the surface", "r²SCAN": 203.93, "HSE06": 203.9, "PBEsol": 203.92}, {"member": "Si(111), with one H on each top Si atom", "note": "2p3/2 of Cl, bonded to Si of the surface", "r²SCAN": 203.6, "HSE06": 203.56, "PBEsol": 203.61}], "agreement": {"margin": 0.1, "all methods": {"on_each_member's_sign": {"agree": 3, "disagree": 0}, "on_each_pair's_order": {"agree": 2, "disagree": 0, "too_close_to_tell": 1}}, "HSE06 against r²SCAN": {"on_each_member's_sign": {"agree": 3, "disagree": 0}, "on_each_pair's_order": {"agree": 2, "disagree": 0, "too_close_to_tell": 1}, "mean_difference": -0.04, "mean_absolute_difference_as_percent_of_the_mean_size": 0.0, "mean_absolute_difference_in_changes_between_members_as_percent_of_their_mean_size": 6.1}, "PBEsol against r²SCAN": {"on_each_member's_sign": {"agree": 3, "disagree": 0}, "on_each_pair's_order": {"agree": 2, "disagree": 0, "too_close_to_tell": 1}, "mean_difference": -0.0167, "mean_absolute_difference_as_percent_of_the_mean_size": 0.0, "mean_absolute_difference_in_changes_between_members_as_percent_of_their_mean_size": 18.2}}}, {"quantity": "shift from free Cl2's Cl bonded to Cl, in eV", "methods_and_checks": ["Plane-wave PAW DFT in VASP 6.6.1, as the difference of total energies with and without a core hole, corrected on a surface for the hole's periodic images. Each functional takes the same structure, which r²SCAN+rVV10 in our DFT code relaxed, mostly from a learned potential's proposal. Each element's binding energies are tied to one measured line, so the functionals' agreement on their size shows little, and it's their changes between members that test them. The runs have a frozen core, and on our test molecules r²SCAN's 2p shifts of Al, Si, P and S were on average 6 to 7% larger than all-electron PySCF's, by up to 0.6 eV, and some metals' were off by as large a share or more. A small shift whose initial- and final-state parts nearly cancel can be off by a larger one. A member with unlike atoms of an element gives the sort that its note names. Unless the quantity names an element, that atom can be of another element from one member to the next, as the one that binds comes first. Outside metals each face has its own zero, its vacuum level, so a change of binding energy between faces includes that of their potentials, and spectra wouldn't show it as it stands. Members can differ in their site and coverage, and their own records have the known errors."], "members": [{"member": "Si(100)-(2×1), with one H on each dimer atom", "note": "2p3/2 of Cl, bonded to Si of the surface; counted from free Cl2's Cl bonded to Cl", "r²SCAN": -4.01, "HSE06": -4.04, "PBEsol": -4.05}, {"member": "Si(110), with one H on each top Si atom", "note": "2p3/2 of Cl, bonded to Si of the surface; counted from free Cl2's Cl bonded to Cl", "r²SCAN": -3.99, "HSE06": -3.99, "PBEsol": -3.99}, {"member": "Si(111), with one H on each top Si atom", "note": "2p3/2 of Cl, bonded to Si of the surface; counted from free Cl2's Cl bonded to Cl", "r²SCAN": -4.32, "HSE06": -4.33, "PBEsol": -4.3}], "agreement": {"margin": 0.1, "all methods": {"on_each_member's_sign": {"agree": 3, "disagree": 0}, "on_each_pair's_order": {"agree": 2, "disagree": 0, "too_close_to_tell": 1}}, "HSE06 against r²SCAN": {"on_each_member's_sign": {"agree": 3, "disagree": 0}, "on_each_pair's_order": {"agree": 2, "disagree": 0, "too_close_to_tell": 1}, "mean_difference": -0.0133, "mean_absolute_difference_as_percent_of_the_mean_size": 0.3, "mean_absolute_difference_in_changes_between_members_as_percent_of_their_mean_size": 9.1}, "PBEsol against r²SCAN": {"on_each_member's_sign": {"agree": 3, "disagree": 0}, "on_each_pair's_order": {"agree": 2, "disagree": 0, "too_close_to_tell": 1}, "mean_difference": -0.00667, "mean_absolute_difference_as_percent_of_the_mean_size": 0.5, "mean_absolute_difference_in_changes_between_members_as_percent_of_their_mean_size": 18.2}}}, {"quantity": "shift from the substrate's own line, of a surface atom that the species has changed, in eV", "methods_and_checks": ["Plane-wave PAW DFT in VASP 6.6.1, as the difference of total energies with and without a core hole, corrected on a surface for the hole's periodic images. Each functional takes the same structure, which r²SCAN+rVV10 in our DFT code relaxed, mostly from a learned potential's proposal. Each element's binding energies are tied to one measured line, so the functionals' agreement on their size shows little, and it's their changes between members that test them. The runs have a frozen core, and on our test molecules r²SCAN's 2p shifts of Al, Si, P and S were on average 6 to 7% larger than all-electron PySCF's, by up to 0.6 eV, and some metals' were off by as large a share or more. A small shift whose initial- and final-state parts nearly cancel can be off by a larger one. A member with unlike atoms of an element gives the sort that its note names. Unless the quantity names an element, that atom can be of another element from one member to the next, as the one that binds comes first. Outside metals each face has its own zero, its vacuum level, so a change of binding energy between faces includes that of their potentials, and spectra wouldn't show it as it stands. Members can differ in their site and coverage, and their own records have the known errors."], "members": [{"member": "Si(100)-(2×1), with one H on each dimer atom", "note": "2p3/2 of surface Si bonded to H and 2 Si, and to Cl of the species", "r²SCAN": 1.09, "HSE06": 1.07, "PBEsol": 0.94}, {"member": "Si(110), with one H on each top Si atom", "note": "2p3/2 of surface Si bonded to 2 Si, and to 2 Cl of the species", "r²SCAN": 2.13, "HSE06": 2.14, "PBEsol": 1.95}, {"member": "Si(111), with one H on each top Si atom", "note": "2p3/2 of surface Si bonded to 2 Si, and to 2 Cl of the species", "r²SCAN": 1.93, "HSE06": 1.95, "PBEsol": 1.75}], "agreement": {"margin": 0.1, "all methods": {"on_each_member's_sign": {"agree": 3, "disagree": 0}, "on_each_pair's_order": {"agree": 3, "disagree": 0}}, "HSE06 against r²SCAN": {"on_each_member's_sign": {"agree": 3, "disagree": 0}, "on_each_pair's_order": {"agree": 3, "disagree": 0}, "mean_difference": 0.00333, "mean_absolute_difference_as_percent_of_the_mean_size": 1.0, "mean_absolute_difference_in_changes_between_members_as_percent_of_their_mean_size": 3.8}, "PBEsol against r²SCAN": {"on_each_member's_sign": {"agree": 3, "disagree": 0}, "on_each_pair's_order": {"agree": 3, "disagree": 0}, "mean_difference": -0.17, "mean_absolute_difference_as_percent_of_the_mean_size": 9.9, "mean_absolute_difference_in_changes_between_members_as_percent_of_their_mean_size": 2.9}}}]}